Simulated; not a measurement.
{"formula": "ZnGeO3", "space_group": "R3c", "property": "core-level shift in X-ray photoemission", "of": {"line": "Zn 2p", "reference": "zinc, in space group 194"}, "method": {"name": "r²SCAN without spin–orbit coupling, with a core electron taken out of one atom in a supercell of 80 atoms, and the valence electrons relaxed (ΔSCF). Our own script subtracts the reference crystal's result", "program": "VASP 6.6.1, with our DFT code and pydefect 0.10.1 for a charged supercell's images", "known_error": "In our tests on 16 lines of oxides with a gap, 11 shifts were 0.4 to 1.5 eV above the measured ones, by 1.1 on average, and the others, which were Ti's and those of the narrow-gap Bi₂O₂Se, were up to 0.8 below them."}, "notes": ["The hole leaves the supercell charged. The screening part includes a correction of +0.53 eV for its periodic images, with the electrons' permittivity of 4.2 to 4.3 that our DFT code gives in r²SCAN.", "Counted from the valence band's top, as the known error's measurements of such crystals are too, a shift tells as much of that top as of the atom's charge. Counted from the Fermi level, as most spectra are, the line would lie higher by up to that top's real distance from the conduction band. The top is r²SCAN's, whose error differs between kinds of state, so a small shift between two crystals with unlike tops may be the functional's.", "A positive shift is a higher binding energy than the reference's. The initial-state part is from the level's depth in the ground state, and the screening part is positive where the hole is screened less well than in the reference. Satellites, vibrations and surfaces are left out.", "The level's depth is from the crystal's own cell, and the screening part from two runs of the supercell with the same settings, with the hole and without. There the hole's atom is a species of its own, and the others may have softer PAW files.", "The reference was calculated at its measured structure.", "The remaining notes are on the crystal's structure and ground state.", "The gap of an oxide of Zn, Cd, In or tetravalent Sn in r²SCAN is often half the real one."], "structure": {"cell": {"a": 5.016, "c": 13.051}, "sites": [["Zn", "6a", 0, 0, 0], ["Ge", "6a", 0, 0, 0.2238], ["O", "18b", 0.0542, 0.345, 0.2967]], "relaxed_in": "r²SCAN", "starting_structure": "a calculated one from the Open Quantum Materials Database"}, "values": {"binding_energy_from_the_valence_band_top_eV": 1019.7, "binding_energy_shift_eV": -2.1, "initial_state_part_eV": -4.32, "screening_part_eV": 2.22, "counted_from": "the valence band's top", "reference_counted_from": "the Fermi level"}, "ground_state": {"method": "r²SCAN", "program": "our DFT code", "energy_above_hull_meV_per_atom": 81, "magnetic_order": "none"}, "notes_on_the_results": {"notes": ["The remaining notes are on the crystal's structure and ground state.", "Another structure of this formula, one from the Materials Project in space group R-3, lies 65 meV per atom below the crystal."]}, "run_times": {"this_property": ["Our DFT code, r²SCAN DFPT permittivity and Born charges with their ground state (10 atoms, 6×6×6 k-mesh, 6×6×6 k-mesh for the density and further k-points of its own for the field's response): 6 s on 16 vCPUs (AMD EPYC).", "pydefect, image-charge correction: 2 s on 4 vCPUs (AMD EPYC).", "Its runs, timed or not, include those on its reference."]}}